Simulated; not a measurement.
{"property": "capture of carriers at a defect's level", "host": "β-Ga₂O₃", "formula": "Ga2O3", "space_group": "C2/m", "defect": "Ti on a site of Ga next to Zr on a site of Ga", "symbol": "Ti_Ga–Zr_Ga", "level": "(+2/+1)", "lies_on": "site 2 of Ga's 2 kinds (6 O at a mean 2.00 Å in the crystal) and site 2 of Ga's 2 kinds (6 O at a mean 2.00 Å in the crystal)", "series": ["Capture at the levels of Ti_Ga–Zr_Ga in β-Ga₂O₃", "Capture at the (+2/+1) level of Ti_Ga in β-Ga₂O₃, alone and with a neighbouring defect", "Capture at the (+2/+1) level of Zr_Ga in β-Ga₂O₃, alone and with a neighbouring defect"], "method": "Every value is calculated by DFT, and not measured, in our plane-wave PAW DFT code. Each is under its method's name: the screened hybrid HSE06; DD-r²SCAN, which is r²SCAN with a share of 1/ε∞ = 0.265 of unscreened exact exchange; the middle-range hybrid HISS; or plain r²SCAN, whose gap is too narrow. The cell has 170 sites, on r²SCAN's lattice, with one mean-value k-point and smooth cutoffs centred on 510 eV (HSE06 and HISS) and 540 eV (DD-r²SCAN and r²SCAN). Each charge's start came from a search of many sites, shapes and spins in r²SCAN and HSE06, on an earlier build. HSE06 relaxed those starts. To find two states that a downhill path joins, one charge's structure is then given the other charge and relaxed. Each method relaxed both states at those spins, and followed each along the line through the minima, with closed shells kept unpolarised. Lower electronic states were searched for at both minima's structures, and not at the other points. The points take a looser SCF tolerance than the default, which moved a test's energy by under 0.2 meV. Where the carrier leaves its orbital on the defect, the difference of the two curves is extended as a straight line. Levels have Kumagai and Oba's correction (Phys. Rev. B 89, 195205), and count from that method's own band edges. The ions beyond the cell are added, as a second vibration that a point charge displaces, to the relaxation energies, Huang–Rhys factors, light, barriers and cross-sections. Cross-sections follow Alkauskas, Yan and Van de Walle (Phys. Rev. B 90, 075202), on each method's anharmonic curves. All take HSE06's electron–phonon coupling with the bands within 26 meV of the edge, uncorrected for the cell's charge, and a point charge's Sommerfeld factor at HSE06's harmonic mean mass. That analysis is by our own code. There is no spin–orbit coupling, dispersion term, vibrational entropy or narrowing of the gap by vibrations.", "lab_check": {"result": "This kind missed most of the marks that were set before it was compared with measurements. Only its levels passed. The figures are HSE06's, mostly for Si, Ge and GaN, and no gate oxide or silicon nitride was checked.", "levels": "Passed in HSE06 and DD-r²SCAN, and missed in the other two. 55 of 57 were found, and missed by 0.13 eV on average (10% of the gap), and by up to 0.67. DD-r²SCAN's missed by 0.13, HISS's by 0.18 and r²SCAN's by 0.28. Differences within a host missed by 0.14 eV, which is 90% of their mean size, though those over 0.2 eV had the right sign in 93% of pairs. The only three in oxides (Ga₂O₃ and ZnO) were all about 0.4 eV too shallow (34 to 71% of their depth). HSE06's gaps of GaN and AlN are 8% too narrow, and the other hybrids' 5 to 16% too wide. Oxides' gaps may be further off.", "relaxation_energies": "Missed. 20 were too large by 0.17 eV on average (53% of the measured mean), as an offset and not a factor, and the other hybrids' were larger still. In GaN about 0.07 eV of that comes from how the measured ones are defined. Changes within a host were good to 28%, and those over 0.1 eV had the right sign in 96% of pairs. Ten phonon energies were 37% too low, largely as they leave out the ions beyond the cell.", "light": "Missed. All 16 energies were too low, by 0.45 eV on average (17%; DD-r²SCAN's missed by 12% and HISS's by 11%) and by up to 1.3 in ZnO, though changes over 0.2 eV within a host all had the right sign. Ten widths in GaN were within 11% on average, but their order was unreliable.", "cross_sections": "Missed badly. 30 of 44 got a value. The 16 that release under three times their relaxation energy were off by a median factor of 10, and by up to 10⁵. The other 14 were off by a median factor of about 6,000, and by up to 10¹⁰ or more, nearly all too low, as were all 7 at attractive centres.", "barriers": "Missed. The cross-sections' own had a value for only 11, which missed by 0.02 eV on average, or as much as their size. Of the 16 classical barriers on the curves, 8 were under 0.1 eV, and the rest were 0.12 to 2.3 eV. So a high barrier or a small cross-section here doesn't show that the real capture is slow."}, "known_error": "A random sample, of 69 levels of 25 defects, was repeated in HSE06 in a cell about twice as large, at one k-point. In gaps over 2 eV the levels moved by 0.3% of the gap on average, the relaxation energies by 1.5% of their mean and the barriers by 5% of theirs. In narrower gaps those were 1.3%, 7% and 27%, the last mostly in a few cases. Cross-sections typically moved under twofold, but at worst by over 10⁵ (in Ge). By the later, fuller set of those repeats, about one in nine distances between the minima, and one in seven Huang–Rhys factors, moved by 10% or more. Searching 26 crossings in all coordinates changed their barriers by about 20% of their mean, and lowered 5 by over 0.1 eV. In a small cell, VASP's HSE06 repeated 172 sums of the two relaxation energies to 0.3% of their mean in the wider gaps, and to 0.5% in the narrower. In one more it ended in another electronic state, and was 55% higher. A barrier that rests on an extended curve is rough. Searching 61 defects again, with three times the random moves, found a lower state at 7 of their 183 stable charges (4%).", "definitions": "Q is the mass-weighted distance along the straight line from the higher charge's minimum (x = 0) to the lower's (x = 1). A charge's relaxation energy is its energy at the other's structure above its own minimum. Its phonon energy is from the cell's curvature along Q about that minimum, and its Huang–Rhys factor counts the phonons in its relaxation. A barrier on the curves is the least classical energy at which the two states meet, with the carrier at its band's edge. Tunnelling or a crossing off the line can make a real activation energy far lower, and a repulsive centre's field adds to it. Marcus's is (released − λ)²/4λ, for the mean relaxation energy λ, where the two are within twofold. A capture is inverted if it releases more than the final charge's relaxation energy. Light's energies are vertical ones, between the level and that band's edge. They're given where they lie in the gap and both charges keep the carrier on the defect, and don't show that it glows. A width is at half height, for a Gaussian. It takes one vibration along the line for all those in the cell, and so is narrower than they would give wherever soft and stiff ones both take part. A cross-section is for direct capture by many phonons alone, into one final structure, and is the coefficient over √(3kT/m), with the density-of-states mass. It leaves out capture through excited or hydrogen-like states, other vibrations, Auger capture and light, so a real one can be far larger. The carrier is taken to be in its band, though many oxides trap holes by themselves. A host's atom between the sites, with an empty site beside it, has sometimes just swung aside by about 1 Å, with its bonds whole. A small v is a vacancy.", "notes_with_values_in_HSE06_unless_they_name_another_method": ["In this host HSE06 traps a hole with no defect, about 0.24 eV from its band's edge. So a defect binds one only by as much as its level is deeper than that.", "Some of these results are doubtful; see the notes after them."], "band_gap_eV": {"HSE06": 4.21, "DD-r²SCAN": 5.54, "HISS": 5.39, "r²SCAN": 3.02}, "level_above_valence_band_eV": {"HSE06": 3.17, "DD-r²SCAN": 3.65, "HISS": 3.39, "r²SCAN": 2.63}, "distance_between_the_minima_u½Å": {"HSE06": 1.58, "DD-r²SCAN": 1.6, "HISS": 1.61, "r²SCAN": 1.53}, "longest_move_of_an_atom_Å": {"HSE06": 0.12, "DD-r²SCAN": 0.13, "HISS": 0.13, "r²SCAN": 0.11}, "part_of_each_relaxation_energy_from_ions_beyond_the_cell_eV": 0.3, "states": [{"charge": 2, "net_spin_μB": 0, "structure_in_HSE06": "One Zr lies on a 6-fold site of Ga, with 6 O at 2.01 to 2.18 Å. One Ti lies on a 6-fold site of Ga, with 6 O at 1.85 to 2.12 Å. Those two atoms are 3.26 Å apart.", "relaxation_energy_eV": {"HSE06": 1.07, "DD-r²SCAN": 1.14, "HISS": 1.18, "r²SCAN": 0.96}, "phonon_energy_meV": {"HSE06": 53, "DD-r²SCAN": 55, "HISS": 56, "r²SCAN": 51}, "Huang_Rhys_factor": {"HSE06": 18.0, "DD-r²SCAN": 19.0, "HISS": 20.0, "r²SCAN": 17.0}}, {"charge": 1, "net_spin_μB": 1, "structure_in_HSE06": "One Zr lies on a 6-fold site of Ga, with 6 O at 2.02 to 2.17 Å. One Ti lies on a 6-fold site of Ga, with 6 O at 1.94 to 2.16 Å. Those two atoms are 3.22 Å apart.", "relaxation_is_a_rough_one_from_an_extended_curve_in": "r²SCAN", "relaxation_energy_eV": {"HSE06": 1.09, "DD-r²SCAN": 1.18, "HISS": 1.22, "r²SCAN": 0.82}, "phonon_energy_meV": {"HSE06": 51, "DD-r²SCAN": 52, "HISS": 53, "r²SCAN": 46}, "Huang_Rhys_factor": {"HSE06": 19.0, "DD-r²SCAN": 21.0, "HISS": 21.0, "r²SCAN": 15.0}}], "electron_capture": {"reaction": "Ti_Ga–Zr_Ga(+2) + e⁻ → Ti_Ga–Zr_Ga(+1)", "centre": "attractive", "energy_released_eV": {"HSE06": 1.04, "DD-r²SCAN": 1.89, "HISS": 2.0, "r²SCAN": 0.39}, "barrier_rests_on_an_extended_curve_in": "r²SCAN", "barrier_on_the_curves_eV": {"HSE06": 0.0, "r²SCAN": 0.06}, "Marcus's_barrier_eV": {"HSE06": 0.0, "DD-r²SCAN": 0.12, "HISS": 0.13, "r²SCAN": 0.07}, "emitted_light_eV": {"DD-r²SCAN": 0.72, "HISS": 0.78}, "absorbed_light_that_frees_the_carrier_eV": {"HSE06": 2.11, "DD-r²SCAN": 3.04, "HISS": 3.18, "r²SCAN": 1.35}, "direct_multiphonon_cross_section_at_300_K_cm²": {"HSE06": 1.6e-14, "DD-r²SCAN": 1.6e-15, "HISS": 1.2e-15, "r²SCAN": 2.2e-15}, "its_range_among_the_hybrids_in_decades": 1.1, "in_HSE06": {"coupling_eV_per_u½Å": 0.02, "coupling_taken_at": "Ti_Ga–Zr_Ga(+1)", "Sommerfeld_factor_at_300_K": 15.0, "coefficient_at_300_K_cm³_per_s": 3.6e-07, "cross_section_cm²": {"150 K": 3.5e-14, "450 K": 9.6e-15}, "its_activation_energy_near_300_K_eV": -0.03}}, "hole_capture": {"reaction": "Ti_Ga–Zr_Ga(+1) + h⁺ → Ti_Ga–Zr_Ga(+2)", "centre": "repulsive", "energy_released_eV": {"HSE06": 3.17, "DD-r²SCAN": 3.65, "HISS": 3.39, "r²SCAN": 2.63}, "Marcus's_barrier_eV": {"HSE06": 1.01, "DD-r²SCAN": 1.33, "HISS": 1.0, "r²SCAN": 0.86}, "emitted_light_eV": {"HSE06": 2.1, "DD-r²SCAN": 2.5, "HISS": 2.21, "r²SCAN": 1.68}, "its_width_at_0_K_eV": {"HSE06": 0.58, "DD-r²SCAN": 0.6, "HISS": 0.61, "r²SCAN": 0.55}, "absorbed_light_that_frees_the_carrier_eV": {"DD-r²SCAN": 4.82, "HISS": 4.61}, "doubts_on_the_cross_section": "A point charge overstates the repulsion of so heavy or weakly screened a carrier.", "direct_multiphonon_cross_section_at_300_K_cm²": {"HSE06": "under 1e-24", "DD-r²SCAN": "under 1e-24", "HISS": "under 1e-24", "r²SCAN": "under 1e-24"}, "in_HSE06": {"coupling_eV_per_u½Å": 0.0043, "coupling_taken_at": "Ti_Ga–Zr_Ga(+2)", "Sommerfeld_factor_at_300_K": 1.4e-05}}, "agreement_between_methods": {"the_level_lies": {"in the gap's upper half": "HSE06, DD-r²SCAN, HISS and r²SCAN"}, "the_lower_barrier_on_the_curves_is": {"the electron's": "HSE06, DD-r²SCAN, HISS and r²SCAN"}, "the_electron's_capture_is": {"not inverted": "HSE06 and r²SCAN", "inverted": "DD-r²SCAN and HISS"}, "the_hole's_capture_is": {"inverted": "HSE06, DD-r²SCAN, HISS and r²SCAN"}, "range_of_λ_among_the_hybrids_as_percent_of_its_mean": 10}, "atoms_in_HSE06": {"orbital_that_takes_the_carrier": "By Löwdin's projections at x = 0.5 and one k-point, which can make like atoms differ, it has 86% on Ti1 (mostly d), and 0% on the half of the atoms that is furthest from the defect.", "bonds_and_near_distances_that_change_most_Å_from_+2_to_+1": ["O1–Ti1 1.852 → 1.993", "O2–Ti1 1.870 → 2.008", "O1–Ga1 2.038 → 1.931", "Ga2–O2 2.023 → 1.925", "Ga3–O10 2.180 → 2.120", "O11–Ga4 2.148 → 2.090"], "columns": "atom | place at x = 0, in Å from the defect's middle | move to x = 1, in Å | moments at x = 0 and 1, in μB | Bader charges likewise", "nearest_atoms": ["Zr1 | 0.89 0.77 1.13 | -0.01 0.01 0.00 | 0.00 0.01 | 2.74 2.74", "Ti1 | -0.89 -0.77 -1.13 | -0.01 0.00 0.06 | 0.00 0.87 | 2.45 2.09", "O1 | -0.56 -2.23 -2.21 | 0.05 -0.11 -0.01 | 0.00 0.02 | -1.27 -1.34", "O2 | -0.57 0.73 -2.20 | 0.05 0.10 -0.02 | 0.00 0.02 | -1.27 -1.34", "O3 | -2.77 -0.76 -1.38 | -0.05 0.01 -0.01 | 0.00 0.00 | -1.29 -1.34", "O4 | 0.52 2.38 2.26 | 0.01 0.01 0.01 | 0.00 0.00 | -1.34 -1.34", "O5 | 0.54 -0.86 2.26 | -0.01 0.00 0.01 | 0.00 0.00 | -1.34 -1.34", "O6 | 2.90 0.76 1.40 | 0.00 0.01 0.01 | 0.00 0.00 | -1.35 -1.35", "O7 | 1.02 -0.76 -0.43 | 0.03 -0.01 0.04 | 0.00 0.00 | -1.36 -1.38", "O8 | -1.01 -2.24 0.36 | 0.01 -0.10 0.02 | 0.00 0.01 | -1.34 -1.36", "O9 | -1.10 0.73 0.35 | 0.01 0.10 0.02 | 0.00 0.01 | -1.37 -1.38", "O10 | 1.01 2.29 -0.41 | 0.03 0.04 0.03 | 0.00 0.00 | -1.37 -1.37", "Ga1 | -0.87 -3.85 -1.01 | 0.01 0.02 -0.03 | 0.00 0.01 | 2.06 2.05", "Ga2 | -0.89 2.36 -1.06 | 0.00 -0.02 -0.03 | 0.00 0.01 | 2.05 2.05", "Ga3 | 0.87 3.91 1.04 | 0.01 -0.01 -0.02 | 0.00 0.00 | 2.05 2.05", "O11 | 1.02 -3.77 -0.38 | 0.03 -0.04 0.02 | 0.00 0.00 | -1.34 -1.35", "Ga4 | 0.87 -5.36 1.06 | 0.01 0.01 -0.01 | 0.00 0.00 | 2.05 2.05"]}, "curves_in_HSE06": {"columns": "x | Q in u½Å | the cell's energy in eV above its own minimum, of Ti_Ga–Zr_Ga(+2) | of Ti_Ga–Zr_Ga(+1). Brackets mark a point that the curve leaves out, as one charge's electrons are changing their state there or before it, and a dash one that wasn't obtained.", "points": ["-1.61 | -2.54 | 2.624 | –", "-1.21 | -1.91 | 1.420 | –", "-0.82 | -1.29 | 0.617 | –", "-0.41 | -0.65 | 0.152 | (1.318)", "0.00 | 0.00 | 0.000 | 0.791", "0.25 | 0.39 | 0.052 | 0.443", "0.50 | 0.79 | 0.202 | 0.195", "1.43 | 2.25 | 1.529 | 0.135", "1.90 | 2.99 | 2.628 | 0.593", "2.39 | 3.77 | 4.040 | 1.394", "2.91 | 4.59 | 5.827 | 2.595"]}, "repeats": {"HSE06_in_80_sites_at_one_k_point": {"level_above_valence_band_eV": 3.22, "distance_u½Å": 1.43, "relaxation_energies_eV": [1.07, 1.09], "barriers_eV": {"electron": 0.0, "hole": 1.21}, "sum_of_that_cell's_own_two_relaxation_energies_at_those_structures_eV": {"HSE06 in our DFT code": 1.402, "HSE06 in VASP 6.6.1, at 600 eV": 1.399}}}, "host_crystal": {"primitive_cell_Å": ["0.0000 3.0398 0.0000", "-1.3888 0.0000 5.6410", "6.1283 -1.5199 0.0022"], "supercell_matrix": [[-2, -2, -1], [-4, 1, 0], [1, -1, -2]], "nearest_image_Å": 12.6, "means_over_directions_in_r²SCAN": {"optical_permittivity": 3.78, "static_permittivity": 11.0, "mean_longitudinal_optical_phonon_meV": 80}, "masses_of_one_band_and_valley_in_HSE06": {"electron": {"density_of_states": 0.27, "harmonic_mean": 0.27}, "hole": {"density_of_states": 3.7, "harmonic_mean": 3.6}}}, "notes_on_the_results": {"notes_with_values_in_HSE06_unless_they_name_another_method": ["This Ti_Ga–Zr_Ga(+1) lies 0.03 eV above the lowest that was found at that charge. The level between the two charges' lowest states is at 3.15 eV from the valence band's edge.", "In the search for starts this pair at +2 lay above its separated parts at every Fermi level, so there it isn't bound, and would last only while they can't move.", "When the lowest Ti_Ga–Zr_Ga(+1) was given a hole, it relaxed to a state 0.06 eV above the lowest Ti_Ga–Zr_Ga(+2)."]}, "run_times": ["HSE06 relaxation and search for lower electronic states in our DFT code, 4 runs (170 atoms): 22 to 44 s each on one H100.", "HSE06 in our DFT code: both charges' relaxations, the points of both curves, and the searches for lower electronic states, 2 runs (80 to 170 atoms): 126 to 215 s each on one H100.", "HSE06 relaxation of the perfect supercell, and band edges in the primitive cell, in our DFT code, 2 runs (80 to 170 atoms): 13 to 19 s each on one H200.", "HSE06 electron–phonon couplings with the band edges in our DFT code (170 atoms): 187 s on one H100.", "DD-r²SCAN in our DFT code: both charges' relaxations, the points of both curves, and the searches for lower electronic states (170 atoms): 306 s on one H100.", "DD-r²SCAN relaxation of the perfect supercell, and band edges in the primitive cell, in our DFT code (170 atoms): 17 s on one H200.", "HISS in our DFT code: both charges' relaxations, the points of both curves, and the searches for lower electronic states (170 atoms): 299 s on one H100.", "HISS relaxation of the perfect supercell, and band edges in the primitive cell, in our DFT code (170 atoms): 51 s on one H200.", "r²SCAN in our DFT code: both charges' relaxations, the points of both curves, and the searches for lower electronic states (170 atoms): 879 s on 32 vCPUs (Intel Xeon 6975P-C).", "r²SCAN relaxation of the perfect supercell, and band edges in the primitive cell, in our DFT code (170 atoms): 20 s on 32 vCPUs (AMD EPYC)."]}